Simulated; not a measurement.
{"formula": "YMgScSe4", "space_group": "Imma", "property": "Bader charges", "method": {"name": "r²SCAN+rVV10, with Bader's analysis of the density", "program": "our DFT code", "known_error": "In our tests on over 100 crystals, our DFT code's and VASP's mean charges of an element differed by 0.01 e in the median, and by about 0.3 e at most, in perchlorates, where our DFT code's match a calculation with all the electrons."}, "notes": ["A Bader charge is not an oxidation state: in a salt it's usually smaller, and in an alloy it also counts how the atoms share the space.", "Our own script averages the atoms' charges, and gives any maximum of the density on a bond between two like atoms of a non-metal or metalloid to those atoms.", "The remaining notes are on the crystal's structure and ground state.", "The gap in r²SCAN+rVV10 is typically 20 to 30% too narrow, by our tests."], "values": {"mean_charges_e": {"Y": 1.97, "Mg": 1.66, "Sc": 1.83, "Se": -1.37}, "mean_basin_volumes_Å3": {"Y": 14.8, "Mg": 7.1, "Sc": 10.9, "Se": 37.6}}, "structure": {"cell": {"a": 7.972, "b": 8.092, "c": 11.37}, "sites": [["Y", "4a", 0, 0, 0], ["Mg", "4e", 0, 0.25, 0.6267], ["Sc", "4c", 0.25, 0.25, 0.25], ["Se", "8h", 0, 0.0191, 0.2497], ["Se", "8i", 0.2468, 0.25, 0.0117]], "relaxed_in": "r²SCAN+rVV10", "starting_structure": "a calculated one from the Alexandria database"}, "ground_state": {"method": "r²SCAN+rVV10", "program": "our DFT code", "energy_above_hull_meV_per_atom": 13, "magnetic_order": "none"}, "run_times": {"this_property": ["Our DFT code, r²SCAN+rVV10 single point with Bader charges (14 atoms, 5×5×5 k-mesh): 16 s on 16 vCPUs (AMD EPYC)."]}}